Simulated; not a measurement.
{"formula": "Mg3CrTa3N8", "space_group": "R-3m", "property": "Bader charges", "method": {"name": "r²SCAN, with Bader's analysis of the density", "program": "our DFT code", "known_error": "In our tests on over 100 crystals, our DFT code's and VASP's mean charges of an element differed by 0.01 e in the median, and by about 0.3 e at most, in perchlorates, where our DFT code's match a calculation with all the electrons."}, "notes": ["Sites are numbered by element in the order of the structure's list, and are given only where an element's atoms differ by 0.05 e or more.", "A Bader charge is not an oxidation state: in a salt it's usually smaller, and in an alloy it also counts how the atoms share the space.", "Our own script averages the atoms' charges, and gives any maximum of the density on a bond between two like atoms of a non-metal or metalloid to those atoms.", "The values leave out spin–orbit coupling.", "The remaining notes are on the crystal's structure and ground state.", "A non-collinear magnetic order, of which none was calculated, may be lower.", "r²SCAN can choose the wrong magnetic order, or give one to a crystal that really has none."], "caution": "The crystal's structure or ground state is in some doubt; see the notes after the results.", "values": {"mean_charges_e": {"Mg": 1.73, "Cr": 1.58, "Ta": 2.58, "N": -1.82}, "charges_of_unlike_sites_e": {"N1": -1.96, "N2": -1.77}, "mean_basin_volumes_Å3": {"Mg": 4.8, "Cr": 7.8, "Ta": 9.5, "N": 14.0}}, "structure": {"cell": {"a": 6.093, "c": 15.155}, "sites": [["Mg", "9d", 0.5, 0, 0.5], ["Cr", "3a", 0, 0, 0], ["Ta", "9e", 0.5, 0, 0], ["N", "6c", 0, 0, 0.2538], ["N", "18h", 0.1659, 0.8341, 0.0735]], "relaxed_in": "r²SCAN", "starting_structure": "a calculated one from the Alexandria database"}, "ground_state": {"method": "r²SCAN", "program": "our DFT code", "energy_above_hull_meV_per_atom": 83, "magnetic_order": "antiferromagnetic"}, "notes_on_the_results": {"notes": ["The remaining notes are on the crystal's structure and ground state.", "Without a U, the gap in r²SCAN of a compound with moments on an open d shell can be several times too narrow."]}, "run_times": {"this_property": ["Our DFT code, r²SCAN single point with Bader charges (30 atoms, 256 k-points, spin-polarised): 70 s on 16 vCPUs (AMD EPYC)."]}}